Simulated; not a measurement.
{"material": "amorphous Ge₂₈Se₄₉Te₂₃", "nominal_atomic_percent": {"Ge": 28.0, "Se": 49.0, "Te": 23.0}, "how_its_cells_were_made": "A learned potential (a NEP) cooled 6 melts of about 100 atoms (starting temperature 1200 K) at 0.7 K/ps, under 0.3 GPa, and another, PET-MAD, annealed them. VASP, in r²SCAN+rVV10 without spin, then relaxed each glass's atoms and volume at 0 K. The melts were cooled under a load, which was chosen to bring six trial glasses near their measured densities. So fast a quench leaves more disorder than a real glass has, and the composition may really crystallise or unmix.", "cell": "Number 4 of 6. One cell's values scatter about the glass's.", "atoms_in_the_cell": {"Ge": 28, "Se": 49, "Te": 23}, "structure": {"method": "A learned potential's quench, last relaxed in r²SCAN+rVV10 by our DFT code.", "cubic_cell_side_angstrom": 14.868, "positions_angstrom": {"Ge": [[2.79, 4.16, 9.77], [11.29, 12.04, 6.29], [12.03, 4.35, 5.95], [12.4, 14.46, 0.87], [2.95, 11.89, 12.88], [11.19, 14.59, 12.17], [4.69, 1.0, 8.65], [1.01, 4.46, 12.91], [7.15, 13.6, 4.01], [1.7, 4.24, 1.63], [3.5, 13.97, 3.27], [5.52, 10.52, 11.87], [9.02, 0.02, 1.98], [13.72, 8.88, 8.08], [0.39, 6.91, 10.52], [10.74, 7.68, 0.84], [11.26, 8.33, 4.48], [6.12, 7.6, 2.52], [13.41, 6.13, 0.49], [7.29, 2.14, 14.72], [8.97, 11.55, 11.67], [0.42, 3.0, 4.69], [6.03, 3.14, 11.0], [7.52, 9.04, 14.28], [2.39, 14.79, 6.08], [0.7, 13.91, 14.44], [11.89, 12.27, 9.58], [6.55, 4.13, 1.98]], "Se": [[8.02, 14.78, 14.68], [1.58, 6.75, 12.54], [2.62, 3.62, 14.41], [14.05, 0.83, 14.53], [4.48, 8.12, 4.16], [10.08, 9.16, 2.56], [10.94, 1.97, 12.34], [0.88, 2.2, 2.51], [8.69, 3.61, 1.1], [5.44, 12.84, 2.57], [7.53, 3.45, 12.78], [6.52, 9.66, 1.47], [1.11, 3.02, 11.0], [10.09, 12.94, 8.17], [8.1, 6.72, 3.55], [7.76, 1.02, 3.72], [3.7, 3.04, 7.87], [3.35, 10.56, 10.93], [5.89, 8.34, 12.73], [8.53, 11.17, 13.99], [5.33, 5.97, 0.97], [5.21, 12.17, 13.55], [8.97, 7.18, 14.2], [12.75, 8.29, 14.59], [5.28, 2.31, 1.14], [4.51, 4.97, 11.2], [1.78, 13.88, 12.3], [13.5, 9.12, 4.23], [11.41, 13.09, 14.1], [0.55, 6.33, 1.69], [2.07, 12.81, 4.77], [13.19, 3.81, 3.97], [7.17, 10.99, 10.21], [13.54, 4.28, 7.73], [3.96, 1.01, 4.65], [9.09, 13.86, 11.24], [9.01, 12.65, 2.78], [10.59, 6.25, 5.48], [11.29, 1.31, 8.13], [3.25, 14.04, 8.2], [1.87, 4.77, 5.35], [12.99, 14.06, 10.64], [11.06, 1.25, 1.86], [1.7, 6.03, 8.73], [4.94, 1.04, 11.01], [1.9, 10.58, 14.59], [11.47, 5.65, 1.79], [7.75, 3.47, 9.33], [0.36, 9.19, 9.88]], "Te": [[14.76, 7.75, 5.94], [3.47, 5.06, 3.34], [12.11, 3.17, 9.69], [4.47, 10.26, 7.49], [6.74, 13.04, 6.5], [12.76, 6.3, 11.0], [2.98, 14.34, 0.74], [13.59, 11.53, 7.64], [7.46, 7.65, 9.06], [7.1, 0.69, 7.58], [14.41, 11.57, 14.47], [11.23, 10.39, 11.24], [0.27, 1.29, 6.64], [6.98, 4.62, 4.5], [13.39, 4.21, 13.63], [6.15, 9.65, 5.45], [13.31, 12.77, 2.66], [6.87, 5.28, 7.79], [11.67, 7.46, 8.71], [4.72, 7.95, 8.99], [9.94, 9.85, 6.15], [12.03, 14.03, 4.85], [10.04, 2.75, 6.44]]}}, "density": {"method": "The volume that VASP's r²SCAN+rVV10 gave after the learned potential's quench.", "known_error": "It was about 4% under the measured density in 32 chalcogenide glasses and films.", "g_per_cm3": 4.47}, "thermal_conductivity": {"method": "Calculated by the harmonic theory of Allen and Feldman, in r²SCAN+rVV10 without spin, by our plane-wave PAW DFT code. That relaxed the cell's atoms again at its volume, to 0.003 eV/Å, and found its force constants by perturbation theory, at 300 eV and Γ. They were interpolated to 4×4×4 wavevectors, with the long-ranged forces of the Born charges. A mode's diffusivity sums its couplings to the others by the heat flux, and we gave that sum's delta function a Gaussian's standard deviation of 0.36 meV, which is four spacings of the lower half of the modes. The modes have Bose–Einstein statistics, and the structure is frozen at every temperature. Anharmonicity, the long free paths of sound waves, any electrons' heat and a film's interfaces are left out.", "known_error": "It usually reads low, and it failed its check on changes. For about 35 chalcogenide glasses and films at room temperature, it gave a median of about 0.75 of the measured value, and 0.6 to 1.15 for eight in ten. Most bulk selenides read about 0.7, as did Ge₂Sb₂Te₅, the best-measured film, while one laboratory's films and two Te-rich glasses mostly read high. It followed the changes among bulk Ge–Ga–Se glasses, but among like tellurides it did worse than assuming none. Other temperatures are unchecked, and many such glasses soften or crystallise below 600 K.", "at_300_k_w_per_m_k": 0.137, "along_x_y_and_z_at_300_k_w_per_m_k": [0.147, 0.107, 0.158], "by_temperature_w_per_m_k": {"100 K": 0.124, "150 K": 0.131, "200 K": 0.135, "250 K": 0.136, "300 K": 0.137, "400 K": 0.138, "500 K": 0.139, "600 K": 0.139}}, "dielectric_response": {"method": "Perturbation theory in r²SCAN+rVV10 by our DFT code, on one shifted k-point, with the ions' part from the harmonic modes at Γ. One soft mode can dominate that part in a cell.", "known_error": "These weren't checked against measurements, and defect levels in a quenched cell's gap can inflate them. In 99 chalcogenide cells the electronic constant was a median 6% above that of a method in VASP, and the static one 9%. In this cell, the program warned that the k-points may be too few for this response.", "electronic_dielectric_constant": 7.61, "static_dielectric_constant": 11.1, "mean_born_charges_e": {"Ge": 2.41, "Se": -1.31, "Te": -0.13}}, "run_times": ["r²SCAN+rVV10 relaxation, perturbation theory with a field and Allen–Feldman sums in our DFT code (100 atoms): 2,714 s on 16 vCPUs (AMD EPYC)."]}